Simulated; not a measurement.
{"formula": "RbHo(SO4)2", "space_group": "P-3", "property": "refractive index and optical absorption", "method": {"name": "r²SCAN by independent particles, moved to HSE06's gap, without excitons, local fields, phonons or spin–orbit coupling", "program": "our DFT code", "known_error": "We have no test with 4f electrons held in the core, and in our tests on 54 other crystals with direct gaps over 1.2 eV, it missed the refractive index measured below the gap by 3% on average."}, "notes": ["The 4f electrons of Ho are held in the core, so every transition from or to them is missing, and the real crystal can absorb light below these onsets.", "The onsets share the error of HSE06's gap. In our tests on 19 crystals other than halides to which it gave over 6 eV, HSE06 missed the measured gap, mostly an edge of absorption, by 0.65 eV on average, and was usually too narrow.", "The remaining notes are on the crystal's structure and ground state.", "Ho is calculated as trivalent, with its 4f electrons held in the core, so their moment and levels are left out. Its PAW file is pslibrary's, regenerated with an added f projector that was set by agreement with VASP.", "The gap in r²SCAN is usually too narrow, but the 4f levels that are left out, above all Pr's and Tb's, can really lie inside a wide gap, and make the real one narrower still."], "caution": "The crystal's structure or ground state is in some doubt; see the notes after the results.", "structure": {"cell": {"a": 5.233, "c": 8.292}, "sites": [["Rb", "1a", 0, 0, 0], ["Ho", "1b", 0, 0, 0.5], ["S", "2d", "1/3", "2/3", 0.2719], ["O", "2d", "1/3", "2/3", 0.0974], ["O", "6g", 0.1052, 0.3748, 0.3357]], "relaxed_in": "r²SCAN", "starting_structure": "a calculated one from the Alexandria database"}, "values": {"refractive_index_at_long_wavelengths": 1.55, "electronic_permittivity": 2.41, "refractive_index_at_589_nm": 1.56, "refractive_index_at_589_nm_by_polarisation": {"across c": 1.56, "along c": 1.57}, "birefringence_at_long_wavelengths": 0.017, "birefringence_at_589_nm": 0.018, "abbe_number": 74, "onset_of_direct_absorption_at_1_per_μm_eV": 7.94, "onset_above_band_gap_eV": 0.3, "onset_of_direct_absorption_at_10_per_μm_eV": 8.03, "direct_absorption_at_589_nm_per_μm": 0, "efficiency_of_an_ideal_solar_cell_0.5_μm_thick_by_direct_absorption_percent": 0.0}, "ground_state": {"method": "r²SCAN", "program": "our DFT code", "energy_above_hull_meV_per_atom": 19, "magnetic_order_without_4f_moments": "none"}, "notes_on_the_results": {"notes": ["Every transition is moved up by 1.13 eV, which makes the least direct gap 7.65 eV, as in HSE06. That is also its band gap, to within 0.02 eV.", "The transition across r²SCAN's least direct gap, at Γ, is weak: its Kane energy 2|p|²/m is 0.18 eV, as a mean over polarisations (0.27 across c and 0.00 along c). That is summed over the 2 transitions within about 0.03 eV of the lowest. The first transition at that point whose mean Kane energy is 1 eV or more lies 0.37 eV higher.", "The polarisations' onsets lie close together: their spread, from where one reaches 1 per μm to where all do, is 0.05 eV.", "Up to 15 eV, the mean ε₂, smoothed by 0.1 eV, has peaks of 1.7 at 8.7 eV, 3.2 at 10.7 eV, 3.0 at 12.0 eV and 2.1 at 14.2 eV.", "The remaining notes are on the crystal's structure and ground state.", "The crystal lies 19 meV per atom above another structure of this formula, one built by analogy with a form of RbLuS₂O₈, in space group P2/c."]}, "run_times": {"this_property": ["Our DFT code, HSE06 single point with band energies (12 atoms, 24 k-points, bands at 1 k-point): 18 s on 16 vCPUs (Intel Xeon).", "Our DFT code, r²SCAN single point with independent-particle optics (12 atoms, 81 k-points, 92 bands, k·p interpolation between the k-points): 53 s on 4 vCPUs (Intel Xeon).", "Our DFT code, r²SCAN single point with independent-particle optics (12 atoms, 81 k-points, 1 k-point for the optics, 35 empty bands): 16 s on 4 vCPUs (Intel Xeon).", "Together these used 9.4 vCPU-minutes."]}}